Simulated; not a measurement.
{"formula": "Sr5CaTe6", "space_group": "C2/m", "property": "lattice thermal conductivity", "of": {"temperature_K": 600}, "method": {"name": "the phonons' Boltzmann equation with three-phonon, four-phonon and isotope scattering, and wave-like tunnelling between branches, on forces from r²SCAN+rVV10", "program": "The DFT code, phono3py 4.13 and FourPhonon 1.3, with our own scripts for the force constants", "known_error": "In our test of r²SCAN near 300 K on 44 crystals that are bonded in three dimensions, it lay typically 13% above single crystals' measured values and 50% above polycrystals', and one in ten was off by a factor of 2."}, "notes": ["Sr and Ca are ordered here on sites with like surroundings, over which a real sample may mix them at random. The conductivity is the ordered model's. Scattering by disorder is left out, so the disordered alloy's may be several times lower, above all where it mixes unlike masses.", "The conductivity is a mean over directions, for the perfect lattice as it is at 0 K, whether or not that survives to this temperature.", "The force constants were fitted to the forces in 118 randomly displaced supercells, with Born charges found by perturbation theory with r²SCAN.", "The strongest bonds set the cubic forces' share, which says little of a loosely held atom.", "The carriers' medians are weighted by the heat that each mode carries, and that of the free path needn't be the product of the other two. These medians follow whichever modes still carry the heat, so more scattering can raise them.", "Branches are counted from the lowest at each wavevector.", "The phonons' mesh has 810 wavevectors, and a listed mode's share of the heat is that of all its equivalent wavevectors together. The modes nearest Γ also stand for the longer waves that the mesh misses, so their shares, and those of the lowest frequencies, depend on the mesh. The four-phonon rates are sampled at random, so the lifetime and share of a mode that is scattered mostly that way can be far off.", "Tunnelling between branches is in the conductivity, and is left out of the shares of the heat and of the medians.", "This cell is nearly made up of copies of a smaller one, whose branches it folds together, so tunnelling's share isn't settled. In our test, on structures that a learned potential relaxed and with its forces, practically pure MgO, Si and AlN in cells of 16 to 64 atoms got 11 to 25% less conductivity than in their own cells, and up to 22% of it counted as tunnelling, against under 1%.", "An element's sites are numbered in the order in which the structure lists them.", "Wavevectors q are in the reciprocal axes of the conventional cell. After ≡ comes the shortest equivalent one.", "The values leave out spin–orbit coupling.", "The remaining notes are on the crystal's structure and ground state.", "The gap in r²SCAN+rVV10 is typically 20 to 30% too narrow, by our tests.", "With spin–orbit coupling a gap in r²SCAN+rVV10 is usually too narrow, so it needn't be nearer the real one than the gap without."], "structure": {"cell": {"a": 8.102, "b": 14.033, "c": 8.101, "beta": 109.48}, "sites": [["Sr", "2a", 0, 0, 0], ["Sr", "4g", 0, 0.3318, 0], ["Sr", "4h", 0, 0.1662, 0.5], ["Ca", "2d", 0, 0.5, 0.5], ["Te", "4i", 0.2561, 0, 0.7462], ["Te", "8j", 0.2449, 0.3368, 0.7455]], "relaxed_in": "r²SCAN+rVV10", "starting_structure": "a calculated one from the Alexandria database"}, "values": {"conductivity_W_per_m_K": 3.2, "conductivity_by_axis_W_per_m_K": {"a": 3.4, "b": 3.1, "c": 3.4}, "principal_conductivities_W_per_m_K": [3.1, 3.1, 3.5], "isotopically_pure_conductivity_W_per_m_K": 3.3, "conductivity_in_100_nm_grains_W_per_m_K": 2.5, "conductivity_by_axis_within_one_100_nm_grain_W_per_m_K": {"a": 2.6, "b": 2.4, "c": 2.6}, "frequency_below_which_heat_is_carried_in_100_nm_grains_cm-1": {"50%": 57, "90%": 90}, "percent_of_heat_by_the_lowest_three_branches_in_100_nm_grains": 46, "lattice_thermal_diffusivity_mm2_per_s": 2.8, "isochoric_heat_capacity_MJ_per_m3_K": 1.14, "heat_carriers": {"median_free_path_nm": 15, "median_speed_km_per_s": 1.8, "median_lifetime_ps": 7.9, "percent_of_heat_capacity_that_carries_half_the_heat": 4.4}, "frequency_below_which_heat_is_carried_cm-1": {"50%": 50, "90%": 87}, "percent_of_heat_by_frequency_cm-1": {"0 to 10": 2, "10 to 20": 16, "20 to 30": 10, "30 to 40": 11, "40 to 50": 11, "50 to 60": 14, "60 to 70": 12, "70 to 80": 9, "80 to 90": 7, "90 to 100": 5, "over 100": 3}, "percent_of_heat_by_branch": {"1": 28, "2": 14, "3": 14, "4": 4, "5": 5, "6": 5, "7 to 36": 30}, "modes_that_carry_the_most_heat": [{"branch": 1, "at": "q = (0, 1/5, 0)", "equivalent_wavevectors": 2, "frequency_cm-1": 9, "speed_km_per_s": 1.9, "lifetime_ps": 460, "percent_of_heat": 2.4}, {"branch": 1, "at": "q = (1/9, 0, −1/9)", "equivalent_wavevectors": 2, "frequency_cm-1": 10, "speed_km_per_s": 1.8, "lifetime_ps": 360, "percent_of_heat": 1.8}, {"branch": 2, "at": "q = (1/9, 0, −1/9)", "equivalent_wavevectors": 2, "frequency_cm-1": 10, "speed_km_per_s": 1.8, "lifetime_ps": 350, "percent_of_heat": 1.8}, {"branch": 3, "at": "q = (0, 0, 1/9)", "equivalent_wavevectors": 2, "frequency_cm-1": 17, "speed_km_per_s": 3.5, "lifetime_ps": 81, "percent_of_heat": 1.5}, {"branch": 3, "at": "q = (1/9, 0, 0)", "equivalent_wavevectors": 2, "frequency_cm-1": 17, "speed_km_per_s": 3.5, "lifetime_ps": 78, "percent_of_heat": 1.4}, {"branch": 1, "at": "q = (0, 1/5, 1/9)", "equivalent_wavevectors": 4, "frequency_cm-1": 13, "speed_km_per_s": 1.9, "lifetime_ps": 140, "percent_of_heat": 1.4}, {"branch": 1, "at": "q = (1/9, 1/5, 0)", "equivalent_wavevectors": 4, "frequency_cm-1": 13, "speed_km_per_s": 1.9, "lifetime_ps": 140, "percent_of_heat": 1.3}, {"branch": 1, "at": "q = (1/9, 1/5, 1/9)", "equivalent_wavevectors": 4, "frequency_cm-1": 17, "speed_km_per_s": 1.7, "lifetime_ps": 170, "percent_of_heat": 1.1}], "heat_capacity_weighted_anharmonic_linewidth_percent_of_frequency": 2.6, "that_linewidth_without_four_phonon_scattering_percent": 1.4, "cubic_forces_at_classical_thermal_displacements_percent_of_harmonic": 28, "four_phonon_percent_of_heat_carrying_phonons_scattering": 19, "tunnelling_percent_of_conductivity": null}, "ground_state": {"method": "r²SCAN+rVV10", "program": "dft", "energy_above_hull_meV_per_atom": 6, "magnetic_order": "none"}, "notes_on_the_results": {"notes": ["The direction of the lowest principal value lies 35° from the normal to b and c.", "The conductivity would be 27% higher without four-phonon scattering, and unchanged in the relaxation-time approximation.", "Our own correction for the longest sound waves, which phono3py's mesh samples poorly, gives 6% of the conductivity.", "The grains' walls are taken to scatter every phonon. The conductivity in grains includes 0.38 W/(m K) of tunnelling, which was calculated again with the walls' scattering added to the modes' widths. The values by axis within one grain include tunnelling.", "Tunnelling isn't calculated again for the mean values without four-phonon scattering and with one isotope of each element, but is held at 0.38 W/(m K).", "By the fitted force constants, the lowest optical mode at Γ is 67 cm⁻¹, with 60% of its kinetic energy on Te (60% on Te2) and 40% on Sr (21% on Sr2 and 19% on Sr3); and the lowest mode of the waves that double the cell, at the zone-boundary point q = (1, 0, 0) ≡ (0, 1, 0), is 41 cm⁻¹, with 58% of its kinetic energy on Te (58% on Te2) and 42% on Sr (21% on Sr3 and 21% on Sr2). A mode can be low because its atoms are heavy, so these shares needn't show which atom is held most loosely.", "A separate calculation of its harmonic spectrum, by frozen waves, found no imaginary mode at its own wavevectors."]}, "run_times": {"this_property": ["Drawing of randomly displaced supercells: 1 s on 4 vCPUs (AMD EPYC).", "r²SCAN+rVV10 single point, 122 runs: from 7 s (36 atoms, 4 k-points) to 49 s (60 atoms, 12 k-points) on 16 vCPUs, summing to 35 min.", "r²SCAN DFPT permittivity and Born charges with their ground state (12 atoms, 36 k-points, further k-points of its own for the field's response): 34 s on 16 vCPUs (AMD EPYC).", "phono3py and FourPhonon, phonon Boltzmann transport with three-phonon scattering and randomly sampled four-phonon processes, after a fit of force constants to given forces (12 atoms, 810 three-phonon q-points): 7.2 min on 16 vCPUs (AMD EPYC).", "Together these used 11 vCPU-hours."]}}